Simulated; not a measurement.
{"series": "the dangling bonds of one stack, in a stack of GeO₂ on Ge(001)", "what_changes": "its site", "about": "These values are gathered from the members' own records, and the series may have further members that aren't given here. A pair of members is compared in the methods that have both. The methods disagree on it if two put it in opposite orders, each by more than any stated margin, and it's otherwise too close to tell if one is within that margin. Signs are counted likewise. A percentage is null where the mean size is within the margin. Agreement between methods doesn't show that they're right.", "quantities": [{"quantity": "the level +1/0, in eV over the valence edge of Ge", "methods_and_checks": ["Plane-wave PAW DFT, with waves that fade out about a cutoff of 510 eV and end at 561, the one k-point (¼, ¼, ¼) and 0.01 eV of Gaussian smearing. The meta-GGA r²SCAN and the screened hybrid HSE06 each relaxed all the atoms, at a fixed lattice. Each cell is a periodic stack of 200 to 350 atoms or so, and a charge's images are corrected for in a model of layered dielectrics. Each charge has the lowest form that a search found near that site with the charge kept at the defect. Where a level lies outside the stack's gap, one of its charges is only metastable, and may lie several eV over a form that gives its carrier to the bands. A layer's band edges are calculated apart, in the same functional on a k-mesh, and lined up by the potential at its inner atoms. They are the bulk material's, and lack a thin layer's confinement, though a monolayer's are those of the lone sheet. A crystal's have r²SCAN's shift from spin–orbit coupling, which nothing else has, and a glass's lie in the tails of its bands. Against 10 measured levels of dangling bonds at Si and SiC under SiO₂, HSE06 was 0.58 eV off on average (28% of the gap). That failed our check, as it did no better between like cases than predicting no change. On Si its +1/0 levels were on average 0.31 eV too low (28%), and its 0/−1 levels 0.13 eV too high (12%). On SiC those of a C adatom over a second-layer C, which may not be the measured centre, were 2.01 eV too high (62%). Against 46 measured levels of main-group defects in bulk crystals, placed in the middle of such stacks' channels, HSE06 gave a value for 43, and was 0.13 eV off on average (7% of the gap). That missed our marks, but beat predicting no change between like cases. Against 24 measured levels of transition metals placed likewise, HSE06 was 0.18 eV off on average (13% of the gap). That passed our check. Against 9 measured levels in insulators, which are less surely assigned, HSE06 gave a value for 7, and was 0.54 eV off on average (8% of the insulator's calculated gap), mostly too low. That missed our marks, but beat predicting no change between like cases. Against 36 measured valence offsets at insulators, HSE06 was 0.73 eV off on average (36% of their size), mostly too low. That missed our marks, but beat predicting no change between like cases. HSE06's isotropic hyperfine couplings were a median of 22% from 9 measured ones. That missed our marks, but beat predicting no change between like cases."], "members": [{"member": "a dangling bond on Ge, backed by three Ge, 0.8 Å into the Ge from interface 1, Ge(001) under GeO₂ (at H98)", "HSE06": -0.39, "HISS": -0.3, "TASK": -0.68}, {"member": "a dangling bond on Ge, backed by three Ge, 1.4 Å into the Ge from interface 2, Ge(001) under GeO₂ (at H102)", "HSE06": -0.31, "HISS": -0.3, "TASK": -0.68, "r²SCAN": -0.46}, {"member": "a dangling bond on Ge, backed by three Ge, 1.5 Å into the Ge from interface 2, Ge(001) under GeO₂ (at H101)", "HSE06": -0.5, "HISS": -0.43}, {"member": "a dangling bond on Ge, backed by three O, 3.6 Å into the amorphous GeO₂ from interface 2, Ge(001) under GeO₂ (at H104)", "note": "A cell of twice the area moves HSE06's energy of charge +1 by -0.18 eV, so the values aren't converged to better than that.", "HSE06": 0.04, "HISS": 0.13, "TASK": -0.46, "r²SCAN": -0.16}, {"member": "a dangling bond on Ge, backed by two Ge and one O, 0.8 Å into the Ge from interface 1, Ge(001) under GeO₂ (at H99)", "HSE06": -0.04, "HISS": 0.07, "TASK": -0.28, "r²SCAN": -0.25}], "agreement": {"margin": 0.05, "HISS against HSE06": {"on_each_member's_sign": {"agree": 3, "disagree": 0, "too_close_to_tell": 2}, "on_each_pair's_order": {"agree": 9, "disagree": 0, "too_close_to_tell": 1}, "mean_difference": 0.074, "mean_absolute_difference_as_percent_of_the_mean_size": 28.9, "mean_absolute_difference_in_changes_between_members_as_percent_of_their_mean_size": 15.4}, "TASK against HSE06": {"on_each_member's_sign": {"agree": 2, "disagree": 0, "too_close_to_tell": 2}, "on_each_pair's_order": {"agree": 4, "disagree": 1, "too_close_to_tell": 1}, "mean_difference": -0.35, "mean_absolute_difference_as_percent_of_the_mean_size": 179.5, "mean_absolute_difference_in_changes_between_members_as_percent_of_their_mean_size": 55.1}, "r²SCAN against HSE06": {"on_each_member's_sign": {"agree": 1, "disagree": 0, "too_close_to_tell": 2}, "on_each_pair's_order": {"agree": 3, "disagree": 0}, "mean_difference": -0.187, "mean_absolute_difference_as_percent_of_the_mean_size": 143.6, "mean_absolute_difference_in_changes_between_members_as_percent_of_their_mean_size": 17.1}}}, {"quantity": "the level 0/−1, in eV over the valence edge of Ge", "methods_and_checks": ["Plane-wave PAW DFT, with waves that fade out about a cutoff of 510 eV and end at 561, the one k-point (¼, ¼, ¼) and 0.01 eV of Gaussian smearing. The meta-GGA r²SCAN and the screened hybrid HSE06 each relaxed all the atoms, at a fixed lattice. Each cell is a periodic stack of 200 to 350 atoms or so, and a charge's images are corrected for in a model of layered dielectrics. Each charge has the lowest form that a search found near that site with the charge kept at the defect. Where a level lies outside the stack's gap, one of its charges is only metastable, and may lie several eV over a form that gives its carrier to the bands. A layer's band edges are calculated apart, in the same functional on a k-mesh, and lined up by the potential at its inner atoms. They are the bulk material's, and lack a thin layer's confinement, though a monolayer's are those of the lone sheet. A crystal's have r²SCAN's shift from spin–orbit coupling, which nothing else has, and a glass's lie in the tails of its bands. Against 10 measured levels of dangling bonds at Si and SiC under SiO₂, HSE06 was 0.58 eV off on average (28% of the gap). That failed our check, as it did no better between like cases than predicting no change. On Si its +1/0 levels were on average 0.31 eV too low (28%), and its 0/−1 levels 0.13 eV too high (12%). On SiC those of a C adatom over a second-layer C, which may not be the measured centre, were 2.01 eV too high (62%). Against 46 measured levels of main-group defects in bulk crystals, placed in the middle of such stacks' channels, HSE06 gave a value for 43, and was 0.13 eV off on average (7% of the gap). That missed our marks, but beat predicting no change between like cases. Against 24 measured levels of transition metals placed likewise, HSE06 was 0.18 eV off on average (13% of the gap). That passed our check. Against 9 measured levels in insulators, which are less surely assigned, HSE06 gave a value for 7, and was 0.54 eV off on average (8% of the insulator's calculated gap), mostly too low. That missed our marks, but beat predicting no change between like cases. Against 36 measured valence offsets at insulators, HSE06 was 0.73 eV off on average (36% of their size), mostly too low. That missed our marks, but beat predicting no change between like cases. HSE06's isotropic hyperfine couplings were a median of 22% from 9 measured ones. That missed our marks, but beat predicting no change between like cases."], "members": [{"member": "a dangling bond on Ge, backed by three Ge, 0.8 Å into the Ge from interface 1, Ge(001) under GeO₂ (at H98)", "HSE06": 0.06, "HISS": 0.32, "TASK": -0.1, "r²SCAN": -0.14}, {"member": "a dangling bond on Ge, backed by three Ge, 1.4 Å into the Ge from interface 2, Ge(001) under GeO₂ (at H102)", "HSE06": 0.12, "HISS": 0.36, "TASK": 0.06, "r²SCAN": -0.07}, {"member": "a dangling bond on Ge, backed by three Ge, 1.5 Å into the Ge from interface 2, Ge(001) under GeO₂ (at H101)", "HSE06": 0.02, "HISS": 0.27, "TASK": -0.08, "r²SCAN": -0.17}, {"member": "a dangling bond on Ge, backed by three O, 3.6 Å into the amorphous GeO₂ from interface 2, Ge(001) under GeO₂ (at H104)", "note": "A cell of twice the area moves HSE06's energy of charge +1 by -0.18 eV, so the values aren't converged to better than that.", "HSE06": 0.61, "HISS": 0.89, "TASK": 0.47, "r²SCAN": 0.34}, {"member": "a dangling bond on Ge, backed by two Ge and one O, 0.8 Å into the Ge from interface 1, Ge(001) under GeO₂ (at H99)", "HSE06": 0.25, "HISS": 0.52, "TASK": 0.22, "r²SCAN": 0.05}, {"member": "a dangling bond on O, backed by one Ge, 5.0 Å into the amorphous GeO₂ from interface 2, Ge(001) under GeO₂ (at H106)", "HSE06": -0.09, "HISS": 0.22, "TASK": -0.51}], "agreement": {"margin": 0.05, "HISS against HSE06": {"on_each_member's_sign": {"agree": 4, "disagree": 1, "too_close_to_tell": 1}, "on_each_pair's_order": {"agree": 12, "disagree": 0, "too_close_to_tell": 3}, "mean_difference": 0.268, "mean_absolute_difference_as_percent_of_the_mean_size": 140.0, "mean_absolute_difference_in_changes_between_members_as_percent_of_their_mean_size": 10.6}, "TASK against HSE06": {"on_each_member's_sign": {"agree": 4, "disagree": 1, "too_close_to_tell": 1}, "on_each_pair's_order": {"agree": 14, "disagree": 0, "too_close_to_tell": 1}, "mean_difference": -0.152, "mean_absolute_difference_as_percent_of_the_mean_size": 79.1, "mean_absolute_difference_in_changes_between_members_as_percent_of_their_mean_size": 53.9}, "r²SCAN against HSE06": {"on_each_member's_sign": {"agree": 1, "disagree": 2, "too_close_to_tell": 2}, "on_each_pair's_order": {"agree": 9, "disagree": 0, "too_close_to_tell": 1}, "mean_difference": -0.21, "mean_absolute_difference_as_percent_of_the_mean_size": 99.1, "mean_absolute_difference_in_changes_between_members_as_percent_of_their_mean_size": 12.4}}}, {"quantity": "the formation energy of charge +1, in eV, from the site with its H, with atoms exchanged with their elements and the Fermi level at the valence edge of Ge", "methods_and_checks": ["Plane-wave PAW DFT, with waves that fade out about a cutoff of 510 eV and end at 561, the one k-point (¼, ¼, ¼) and 0.01 eV of Gaussian smearing. The meta-GGA r²SCAN and the screened hybrid HSE06 each relaxed all the atoms, at a fixed lattice. Each cell is a periodic stack of 200 to 350 atoms or so, and a charge's images are corrected for in a model of layered dielectrics. Each charge has the lowest form that a search found near that site with the charge kept at the defect. Where a level lies outside the stack's gap, one of its charges is only metastable, and may lie several eV over a form that gives its carrier to the bands. A layer's band edges are calculated apart, in the same functional on a k-mesh, and lined up by the potential at its inner atoms. They are the bulk material's, and lack a thin layer's confinement, though a monolayer's are those of the lone sheet. A crystal's have r²SCAN's shift from spin–orbit coupling, which nothing else has, and a glass's lie in the tails of its bands. Against 10 measured levels of dangling bonds at Si and SiC under SiO₂, HSE06 was 0.58 eV off on average (28% of the gap). That failed our check, as it did no better between like cases than predicting no change. On Si its +1/0 levels were on average 0.31 eV too low (28%), and its 0/−1 levels 0.13 eV too high (12%). On SiC those of a C adatom over a second-layer C, which may not be the measured centre, were 2.01 eV too high (62%). Against 46 measured levels of main-group defects in bulk crystals, placed in the middle of such stacks' channels, HSE06 gave a value for 43, and was 0.13 eV off on average (7% of the gap). That missed our marks, but beat predicting no change between like cases. Against 24 measured levels of transition metals placed likewise, HSE06 was 0.18 eV off on average (13% of the gap). That passed our check. Against 9 measured levels in insulators, which are less surely assigned, HSE06 gave a value for 7, and was 0.54 eV off on average (8% of the insulator's calculated gap), mostly too low. That missed our marks, but beat predicting no change between like cases. Against 36 measured valence offsets at insulators, HSE06 was 0.73 eV off on average (36% of their size), mostly too low. That missed our marks, but beat predicting no change between like cases. HSE06's isotropic hyperfine couplings were a median of 22% from 9 measured ones. That missed our marks, but beat predicting no change between like cases."], "members": [{"member": "a dangling bond on Ge, backed by three Ge, 0.8 Å into the Ge from interface 1, Ge(001) under GeO₂ (at H98)", "HSE06": 1.16, "HISS": 1.19}, {"member": "a dangling bond on Ge, backed by three Ge, 1.4 Å into the Ge from interface 2, Ge(001) under GeO₂ (at H102)", "HSE06": 0.85, "HISS": 0.98, "r²SCAN": 0.96}, {"member": "a dangling bond on Ge, backed by three Ge, 1.5 Å into the Ge from interface 2, Ge(001) under GeO₂ (at H101)", "HSE06": 1.31, "HISS": 1.35}, {"member": "a dangling bond on Ge, backed by three O, 3.6 Å into the amorphous GeO₂ from interface 2, Ge(001) under GeO₂ (at H104)", "note": "A cell of twice the area moves HSE06's energy of charge +1 by -0.18 eV, so the values aren't converged to better than that.", "HSE06": 1.25, "HISS": 1.3, "r²SCAN": 1.36}, {"member": "a dangling bond on Ge, backed by two Ge and one O, 0.8 Å into the Ge from interface 1, Ge(001) under GeO₂ (at H99)", "HSE06": 0.72, "HISS": 0.73, "r²SCAN": 0.89}], "agreement": {"margin": 0.05, "all methods": {"on_each_member's_sign": {"agree": 5, "disagree": 0}, "on_each_pair's_order": {"agree": 9, "disagree": 0, "too_close_to_tell": 1}}, "HISS against HSE06": {"on_each_member's_sign": {"agree": 5, "disagree": 0}, "on_each_pair's_order": {"agree": 9, "disagree": 0, "too_close_to_tell": 1}, "mean_difference": 0.052, "mean_absolute_difference_as_percent_of_the_mean_size": 4.9, "mean_absolute_difference_in_changes_between_members_as_percent_of_their_mean_size": 16.5}, "r²SCAN against HSE06": {"on_each_member's_sign": {"agree": 3, "disagree": 0}, "on_each_pair's_order": {"agree": 3, "disagree": 0}, "mean_difference": 0.13, "mean_absolute_difference_as_percent_of_the_mean_size": 13.8, "mean_absolute_difference_in_changes_between_members_as_percent_of_their_mean_size": 11.3}}}, {"quantity": "the formation energy of charge 0, in eV, from the site with its H, with atoms exchanged with their elements", "methods_and_checks": ["Plane-wave PAW DFT, with waves that fade out about a cutoff of 510 eV and end at 561, the one k-point (¼, ¼, ¼) and 0.01 eV of Gaussian smearing. The meta-GGA r²SCAN and the screened hybrid HSE06 each relaxed all the atoms, at a fixed lattice. Each cell is a periodic stack of 200 to 350 atoms or so, and a charge's images are corrected for in a model of layered dielectrics. Each charge has the lowest form that a search found near that site with the charge kept at the defect. Where a level lies outside the stack's gap, one of its charges is only metastable, and may lie several eV over a form that gives its carrier to the bands. A layer's band edges are calculated apart, in the same functional on a k-mesh, and lined up by the potential at its inner atoms. They are the bulk material's, and lack a thin layer's confinement, though a monolayer's are those of the lone sheet. A crystal's have r²SCAN's shift from spin–orbit coupling, which nothing else has, and a glass's lie in the tails of its bands. Against 10 measured levels of dangling bonds at Si and SiC under SiO₂, HSE06 was 0.58 eV off on average (28% of the gap). That failed our check, as it did no better between like cases than predicting no change. On Si its +1/0 levels were on average 0.31 eV too low (28%), and its 0/−1 levels 0.13 eV too high (12%). On SiC those of a C adatom over a second-layer C, which may not be the measured centre, were 2.01 eV too high (62%). Against 46 measured levels of main-group defects in bulk crystals, placed in the middle of such stacks' channels, HSE06 gave a value for 43, and was 0.13 eV off on average (7% of the gap). That missed our marks, but beat predicting no change between like cases. Against 24 measured levels of transition metals placed likewise, HSE06 was 0.18 eV off on average (13% of the gap). That passed our check. Against 9 measured levels in insulators, which are less surely assigned, HSE06 gave a value for 7, and was 0.54 eV off on average (8% of the insulator's calculated gap), mostly too low. That missed our marks, but beat predicting no change between like cases. Against 36 measured valence offsets at insulators, HSE06 was 0.73 eV off on average (36% of their size), mostly too low. That missed our marks, but beat predicting no change between like cases. HSE06's isotropic hyperfine couplings were a median of 22% from 9 measured ones. That missed our marks, but beat predicting no change between like cases."], "members": [{"member": "a dangling bond on Ge, backed by three Ge, 0.8 Å into the Ge from interface 1, Ge(001) under GeO₂ (at H98)", "HSE06": 0.77, "HISS": 0.89, "r²SCAN": 0.71}, {"member": "a dangling bond on Ge, backed by three Ge, 1.4 Å into the Ge from interface 2, Ge(001) under GeO₂ (at H102)", "HSE06": 0.55, "HISS": 0.69, "r²SCAN": 0.5}, {"member": "a dangling bond on Ge, backed by three Ge, 1.5 Å into the Ge from interface 2, Ge(001) under GeO₂ (at H101)", "HSE06": 0.81, "HISS": 0.92, "r²SCAN": 0.77}, {"member": "a dangling bond on Ge, backed by three O, 3.6 Å into the amorphous GeO₂ from interface 2, Ge(001) under GeO₂ (at H104)", "note": "A cell of twice the area moves HSE06's energy of charge +1 by -0.18 eV, so the values aren't converged to better than that.", "HSE06": 1.28, "HISS": 1.43, "r²SCAN": 1.2}, {"member": "a dangling bond on Ge, backed by two Ge and one O, 0.8 Å into the Ge from interface 1, Ge(001) under GeO₂ (at H99)", "HSE06": 0.68, "HISS": 0.81, "r²SCAN": 0.64}, {"member": "a dangling bond on O, backed by one Ge, 5.0 Å into the amorphous GeO₂ from interface 2, Ge(001) under GeO₂ (at H106)", "HSE06": 3.13, "HISS": 3.18}], "agreement": {"margin": 0.05, "all methods": {"on_each_member's_sign": {"agree": 6, "disagree": 0}, "on_each_pair's_order": {"agree": 14, "disagree": 0, "too_close_to_tell": 1}}, "HISS against HSE06": {"on_each_member's_sign": {"agree": 6, "disagree": 0}, "on_each_pair's_order": {"agree": 14, "disagree": 0, "too_close_to_tell": 1}, "mean_difference": 0.117, "mean_absolute_difference_as_percent_of_the_mean_size": 9.7, "mean_absolute_difference_in_changes_between_members_as_percent_of_their_mean_size": 4.1}, "r²SCAN against HSE06": {"on_each_member's_sign": {"agree": 5, "disagree": 0}, "on_each_pair's_order": {"agree": 9, "disagree": 0, "too_close_to_tell": 1}, "mean_difference": -0.054, "mean_absolute_difference_as_percent_of_the_mean_size": 6.6, "mean_absolute_difference_in_changes_between_members_as_percent_of_their_mean_size": 6.3}}}, {"quantity": "the formation energy of charge −1, in eV, from the site with its H, with atoms exchanged with their elements and the Fermi level at the valence edge of Ge", "methods_and_checks": ["Plane-wave PAW DFT, with waves that fade out about a cutoff of 510 eV and end at 561, the one k-point (¼, ¼, ¼) and 0.01 eV of Gaussian smearing. The meta-GGA r²SCAN and the screened hybrid HSE06 each relaxed all the atoms, at a fixed lattice. Each cell is a periodic stack of 200 to 350 atoms or so, and a charge's images are corrected for in a model of layered dielectrics. Each charge has the lowest form that a search found near that site with the charge kept at the defect. Where a level lies outside the stack's gap, one of its charges is only metastable, and may lie several eV over a form that gives its carrier to the bands. A layer's band edges are calculated apart, in the same functional on a k-mesh, and lined up by the potential at its inner atoms. They are the bulk material's, and lack a thin layer's confinement, though a monolayer's are those of the lone sheet. A crystal's have r²SCAN's shift from spin–orbit coupling, which nothing else has, and a glass's lie in the tails of its bands. Against 10 measured levels of dangling bonds at Si and SiC under SiO₂, HSE06 was 0.58 eV off on average (28% of the gap). That failed our check, as it did no better between like cases than predicting no change. On Si its +1/0 levels were on average 0.31 eV too low (28%), and its 0/−1 levels 0.13 eV too high (12%). On SiC those of a C adatom over a second-layer C, which may not be the measured centre, were 2.01 eV too high (62%). Against 46 measured levels of main-group defects in bulk crystals, placed in the middle of such stacks' channels, HSE06 gave a value for 43, and was 0.13 eV off on average (7% of the gap). That missed our marks, but beat predicting no change between like cases. Against 24 measured levels of transition metals placed likewise, HSE06 was 0.18 eV off on average (13% of the gap). That passed our check. Against 9 measured levels in insulators, which are less surely assigned, HSE06 gave a value for 7, and was 0.54 eV off on average (8% of the insulator's calculated gap), mostly too low. That missed our marks, but beat predicting no change between like cases. Against 36 measured valence offsets at insulators, HSE06 was 0.73 eV off on average (36% of their size), mostly too low. That missed our marks, but beat predicting no change between like cases. HSE06's isotropic hyperfine couplings were a median of 22% from 9 measured ones. That missed our marks, but beat predicting no change between like cases."], "members": [{"member": "a dangling bond on Ge, backed by three Ge, 0.8 Å into the Ge from interface 1, Ge(001) under GeO₂ (at H98)", "HSE06": 0.83, "HISS": 1.2, "r²SCAN": 0.57}, {"member": "a dangling bond on Ge, backed by three Ge, 1.4 Å into the Ge from interface 2, Ge(001) under GeO₂ (at H102)", "HSE06": 0.67, "HISS": 1.04, "r²SCAN": 0.42}, {"member": "a dangling bond on Ge, backed by three Ge, 1.5 Å into the Ge from interface 2, Ge(001) under GeO₂ (at H101)", "HSE06": 0.83, "HISS": 1.2, "r²SCAN": 0.6}, {"member": "a dangling bond on Ge, backed by three O, 3.6 Å into the amorphous GeO₂ from interface 2, Ge(001) under GeO₂ (at H104)", "note": "A cell of twice the area moves HSE06's energy of charge +1 by -0.18 eV, so the values aren't converged to better than that.", "HSE06": 1.89, "HISS": 2.32, "r²SCAN": 1.54}, {"member": "a dangling bond on Ge, backed by two Ge and one O, 0.8 Å into the Ge from interface 1, Ge(001) under GeO₂ (at H99)", "HSE06": 0.93, "HISS": 1.32, "r²SCAN": 0.69}, {"member": "a dangling bond on O, backed by one Ge, 5.0 Å into the amorphous GeO₂ from interface 2, Ge(001) under GeO₂ (at H106)", "HSE06": 3.04, "HISS": 3.41, "r²SCAN": 2.64}], "agreement": {"margin": 0.05, "all methods": {"on_each_member's_sign": {"agree": 6, "disagree": 0}, "on_each_pair's_order": {"agree": 14, "disagree": 0, "too_close_to_tell": 1}}, "HISS against HSE06": {"on_each_member's_sign": {"agree": 6, "disagree": 0}, "on_each_pair's_order": {"agree": 14, "disagree": 0, "too_close_to_tell": 1}, "mean_difference": 0.383, "mean_absolute_difference_as_percent_of_the_mean_size": 28.1, "mean_absolute_difference_in_changes_between_members_as_percent_of_their_mean_size": 2.4}, "r²SCAN against HSE06": {"on_each_member's_sign": {"agree": 6, "disagree": 0}, "on_each_pair's_order": {"agree": 14, "disagree": 0, "too_close_to_tell": 1}, "mean_difference": -0.288, "mean_absolute_difference_as_percent_of_the_mean_size": 21.1, "mean_absolute_difference_in_changes_between_members_as_percent_of_their_mean_size": 7.9}}}]}